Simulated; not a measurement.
{"formula": "CsTmS2", "space_group": "R-3m", "property": "infrared spectrum", "method": {"name": "r²SCAN+rVV10, from the harmonic vibrations at Γ and the Born charges, with the response to a field in r²SCAN", "program": "our DFT code", "known_error": "In our tests of r²SCAN on 200 measured infrared and Raman lines of 41 crystals, half of the frequencies were within 1.6% and nine in ten within 7%, soft ones worst, but no intensity was compared with a measurement; none of those tests used our PAW files with 4f in the core."}, "notes": ["By symmetry, the optical modes are A1g + Eg, seen in Raman spectra alone; and 2A2u + 2Eu, seen in infrared spectra alone.", "Only a few kinds of bond are examined in naming a mode's motion, so it may also stretch others.", "The lines are at their harmonic, transverse frequencies. Stability away from Γ wasn't calculated. Intensities are areas, averaged over directions and for a mole of the formula as it's written. A relative one has the largest as 100, and is null where symmetry forbids the line. Brackets give the direction of the field that is absorbed. Only the main shares of the kinetic energy are given.", "The remaining notes are on the crystal's structure and ground state.", "Tm is calculated as trivalent, with its 4f electrons held in the core, so their moment and levels are left out. Its PAW file is pslibrary's, regenerated with an added f projector that was set by agreement with VASP.", "Tm's empty 4f level may really lie below the conduction band, and narrow the gap.", "The gap in r²SCAN+rVV10 is usually too narrow, unless a real 4f level lies inside it."], "structure": {"cell": {"a": 3.995, "c": 23.999}, "sites": [["Cs", "3a", 0, 0, 0], ["Tm", "3b", 0, 0, 0.5], ["S", "6c", 0, 0, 0.2269]], "relaxed_in": "r²SCAN+rVV10", "starting_structure": "a calculated one from the Materials Project"}, "values": {"infrared_active_lines": 4, "strongest_line_cm-1": 177, "its_intensity_km_per_mol": 1063, "total_intensity_km_per_mol": 1393, "highest_polar_longitudinal_frequency_cm-1": 298, "lines": [{"frequency_cm-1": 59, "symmetry": "Eu (⊥ c)", "relative_intensity": 0, "raman_active": false, "kinetic_energy": "Cs 63%, Tm 33%"}, {"frequency_cm-1": 108, "symmetry": "A2u (∥ c)", "relative_intensity": 6, "raman_active": false, "kinetic_energy": "Cs 64%, Tm 25%"}, {"frequency_cm-1": 177, "symmetry": "Eu (⊥ c)", "relative_intensity": 100, "raman_active": false, "kinetic_energy": "S 78%, Tm 21%", "motion": "stretches Tm–S"}, {"frequency_cm-1": 219, "symmetry": "Eg", "relative_intensity": null, "raman_active": true, "kinetic_energy": "S 100%", "motion": "stretches Tm–S"}, {"frequency_cm-1": 241, "symmetry": "A2u (∥ c)", "relative_intensity": 25, "raman_active": false, "kinetic_energy": "S 71%, Tm 28%", "motion": "stretches Tm–S"}, {"frequency_cm-1": 287, "symmetry": "A1g", "relative_intensity": null, "raman_active": true, "kinetic_energy": "S 100%"}]}, "ground_state": {"method": "r²SCAN+rVV10", "program": "our DFT code", "energy_above_hull_meV_per_atom": 0, "magnetic_order_without_4f_moments": "none"}, "notes_on_the_results": {"notes": ["The Born charges, as means over directions and each element's atoms, are 1.46 for Cs, 3.46 for Tm and −2.46 for S. A line's dipole needn't follow from the mean Born charges, since their principal values run from 1.10 to 2.17 for Cs and from 2.04 to 4.18 for Tm."]}, "run_times": {"this_property": ["Our DFT code, r²SCAN+rVV10 finite-difference Γ-point phonons with their ground state (4 atoms, 100 k-points): 3.6 min on 4 vCPUs (AMD EPYC).", "Our DFT code, r²SCAN DFPT permittivity and Born charges with their ground state (4 atoms, 100 k-points, 240-point k-mesh for the field's response in a reduced basis, 1,600-point k-mesh for the sum of the electric susceptibility): 1.8 min on 4 vCPUs (AMD EPYC).", "Together these used 22 vCPU-minutes."]}}